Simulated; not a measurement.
{"subject": "A step of wet etching: the Ge–Ge bond of GeH₂(GeH₃)–GeH₃, attacked in water by H₂O₂ with H₃O⁺, as an oxidant, with 3 further water molecules", "context": "The cluster is a free molecule that stands for one site of germanium, with no lattice to hold it. The etchant is met in acid peroxide baths. Clusters and etchants are crossed systematically, so this needn't be a workable etch, and one step's rate isn't a film's etch rate.", "cluster_smiles": "[GeH3][GeH2:1][GeH3:2]", "etchant_smiles": "[OH:3][OH:4].[OH3+]", "numbered_atoms": "1 is the centre, 2 leaves it, and 3 or an atom like it attacks, and parts from 4. Protons on N, O, S and halogens are free to move, so the names are of the starting forms.", "total_charge": 1, "method": {"search": "A learned potential (OrbMol-v2), with a correction for the solvent that we fitted to DFT, searched at random for the complexes, intermediates and saddles, with protons passing directly or by way of the other molecules. It kept only paths on which the named etchant breaks the named bond, though a water may bind the centre too, and which leave the cluster's other bonds whole. So an attack by another of the molecules, on another bond or on a capping group may be faster. Most of that search ran on a quicker network that we taught to copy the potential, which then refined the lowest. All structures are closed shells, so no path by way of radicals, or of the solid's own electrons and holes, was searched.", "structures_and_vibrations": "B3LYP-D4 in PySCF, in a C-PCM continuum of water with SMD's radii (but at least 2 Å for metals), then converged the lowest candidates, followed each saddle downhill to both its ends by relaxations in short steps, and gave the vibrations, by differences of its forces. Its basis is def2-SVP on H to F, and def2-TZVP on heavier atoms without the main groups' f functions, with diffuse functions on N, chalcogens and halogens. Every structure, vibration and energy here is from DFT or beyond. ", "energies": "Final energies are single points by PySCF, in the def2-TZVPD basis with density fitting, in SMD's continuum of water at 25 °C, with SMD18's radii for Br and I and at least 2 Å for each metal. Elements past Kr have def2's scalar-relativistic core potentials, and there is no other relativity, no spin–orbit coupling and no counterpoise correction. The second continuum is C-PCM, with 1.2 times the van der Waals radii (1.32 Å for H, and at least 2.4 Å for metals) and no surface tensions. The values in a vacuum are on the same structures. There most ions with two or more negative charges don't bind their last electrons, which only the basis holds in. CCSD(T) is a composite estimate of its basis limit in a vacuum, with ωB97M-V's solvation energy added: Hartree–Fock in quadruple zeta, MP2's correlation extrapolated from triple and quadruple zeta (both by PySCF), and Psi4's DLPNO-CCSD(T) less its local MP2 in triple zeta, with its normal cut-offs, but for a tight one on pairs and looser ones on triples. The bases are jun-cc-pV(n+d)Z for H, B to F and Al to Cl, cc-pwCVnZ for the d block, and aug-cc-pwCVnZ less its highest diffuse shell for the heavier p block, with core potentials from Cu on. The d block's outer cores and the heavier p block's d shells are correlated, and other cores are frozen. On 14 small reactions of ours, the local approximation was 0.014 eV (0.6% of their mean size) from canonical CCSD(T) on average, and at most 0.04 eV (3%), and bound every complex a little too weakly.", "charges_and_bond_orders": "Charges, Wiberg's bond orders (both in intrinsic atomic orbitals) and frontier levels are ωB97M-V's in SMD. Atoms are numbered by their lines in that point's own structure, and angles are in degrees.", "free_energies": "A free energy adds to each method's energy the zero-point and thermal terms of a rigid rotor and harmonic oscillator, with Grimme's free-rotor entropy for soft modes, at 1 mol/L. Each state is the lowest arrangement that was found for it, with no symmetry number or entropy of conformers, so values are for one bond. Changes of conformer and of hydrogen bonds, the moves of protons away from an intermediate's centre or within the reactants' and products' complexes, and a metal's uptake of water are all taken to be fast.", "barriers_and_rates": "The barrier is the largest rise in free energy along the path, from the separate reactants, their complex, or any intermediate that is reached before that rise's top. B3LYP-D4, with estimated thermal terms, judges which minima off the path are so reached. But where such a minimum seemed deep enough to raise the barrier, and its way in lay within about 30 kJ/mol of that top, ωB97M-V at 25 °C settles it for all methods. Every method's barrier is along the path that is lowest by ωB97M-V, which needn't be its own lowest. Rates are Eyring's, with no tunnelling or recrossing. The continuum is that of pure water at 25 °C at every temperature, which is a rough stand-in for a hot or concentrated bath, and its own entropy is counted in the energy. Bringing molecules together costs a gas's entropy here, so a barrier from the separate reactants probably grows too fast with temperature, by roughly 15 kJ/mol in 100 K, and these rates give no reliable activation energy."}, "known_errors": "These calculations missed their check against measurements, in every method. On 31 measured rates of molecules in water, ωB97M-V's barriers are 13 kJ/mol (17%) off on average, which is over a hundredfold in rate. It orders 49 of 53 clearly different pairs of molecules' rates rightly, but its differences are about as far off as the measured ones are large. Against 19 etch rates of Si, Ge and their compounds, each taken as one site's barrier, it's 27 kJ/mol (30%) off, and orders only 16 of 21 clear pairs rightly, so it doesn't predict selectivities. Its 22 activation energies are 30 kJ/mol (51%) too low on average. No molecule tested an oxidation, fluoride's attack on Si, or any bond of Si or Ge but Si–O, and nothing tested HfO₂, ZrO₂, a low-k film or any III–V compound but AlN. For bonds of Ge, ωB97M-V rightly makes SiGe slower than Si in TMAH, but with a barrier 40 kJ/mol (46%) too high. That of Ge in H₂O₂ is 57 (83%) too high, which wrongly makes it slower than Si there, though it really etches far faster. In our oxidations by peroxides, ωB97M-V is on average 14 kJ/mol (about 12% of the barrier) above CCSD(T) at 100 highest saddles whose O–O is over 1.7 Å, by up to 49, but on average level with it at 292 shorter ones. So a barrier with a long O–O is probably too high, and its choice between two mechanisms with unlike O–O lengths is unreliable. The products' complex is the lowest oxidised form that was found, which may lie further steps beyond the last saddle. In our own tests, three new searches in place of the one, with an earlier and less thorough way of following them up, moved 102 barriers by 4 kJ/mol (6%) on average, 13 of them by over 10, and by at most 26. Converging and vibrating the structures again in a triple-zeta basis on every atom moved 21 smaller cases' barriers by 1.2 kJ/mol (1.4%) on average, and by at most 4. The forces leave out the grid's response. Adding it, on a finer grid, moved 34 structures' free energies by 0.3 kJ/mol on average (0.4% of a typical barrier), and by at most 3.", "separate_reactants": {"about": "The zero of every level is the cluster alone at 1 mol/L, and the etchant together with its waters at 1 mol/L, each in the continuum. That leaves out the coming together of H₂O₂ and H₃O⁺ from a dilute bath, whose free energy is +17 kJ/mol by ωB97M-V at 1 mol/L, from three waters round each. The etchant's waters are arranged as in a further search, for forms with fewer hydrogen bonds, whose softer vibrations lower the free energy. ", "cluster": {"centre": "Ge2", "centre's_charge": 0.15, "centre's_neighbours": [{"atoms": "Ge2–Ge3", "group": "GeH₃, which leaves", "length_ang": 2.437, "bond_order": 0.99, "charge": 0.28}, {"atoms": "Ge2–Ge1", "group": "GeH₃", "length_ang": 2.437, "bond_order": 0.99, "charge": 0.28, "angle_from_the_leaving_atom": 111}, {"atoms": "Ge2–H7", "group": "H", "length_ang": 1.546, "bond_order": 0.97, "charge": -0.08, "angle_from_the_leaving_atom": 110}, {"atoms": "Ge2–H8", "group": "H", "length_ang": 1.546, "bond_order": 0.97, "charge": -0.08, "angle_from_the_leaving_atom": 110}], "highest_filled_eV": -9.348, "lowest_empty_eV": 1.337}, "etchant_with_its_waters": {"molecules": "H₂O₂ + H₃O⁺ + 3 H₂O", "highest_filled_eV": -10.837, "imaginary_modes_counted_as_real_per_cm": ["13i"]}}, "mechanism": "oxidation in one step", "lowest_path_found": [{"point": "the reactants' complex", "molecules": "Ge₃H₈ + H₂O₂ + H₃O⁺ + 3 H₂O", "free_energy_at_25_C_kJ_per_mol": {"ωB97M-V": 26.1, "PBE0-D3(BJ)": 21.8, "r²SCAN-D4": 25.0, "LC-ωPBE-D3(BJ)": 22.7, "ωB97M-V in C-PCM": 46.7}, "energy_without_thermal_terms_by_ωB97M-V_kJ_per_mol": -30.7, "centre": "Ge2", "centre's_charge": 0.13, "centre's_neighbours": [{"atoms": "Ge2–Ge3", "group": "GeH₃, which leaves", "length_ang": 2.437, "bond_order": 1.0, "charge": 0.27}, {"atoms": "Ge2–Ge1", "group": "GeH₃", "length_ang": 2.437, "bond_order": 0.99, "charge": 0.27, "angle_from_the_leaving_atom": 110}, {"atoms": "Ge2–H13", "group": "H", "length_ang": 1.542, "bond_order": 0.96, "charge": -0.08, "angle_from_the_leaving_atom": 110}, {"atoms": "Ge2–H14", "group": "H", "length_ang": 1.546, "bond_order": 0.97, "charge": -0.07, "angle_from_the_leaving_atom": 110}], "imaginary_modes_counted_as_real_per_cm": ["16i"]}, {"point": "saddle 1", "what": "Between the two ends of its descents, Ge2–O5 forms, Ge3–O5 forms, Ge2–Ge3 breaks, O4–O5 breaks and H25 moves from O8 to O4.", "unstable_mode_per_cm": "559i", "that_mode_mostly_changes": ["O4–O5", "Ge2–O5", "Ge3–O5"], "free_energy_at_25_C_kJ_per_mol": {"ωB97M-V": 155.1, "PBE0-D3(BJ)": 134.1, "r²SCAN-D4": 96.2, "LC-ωPBE-D3(BJ)": 182.4, "ωB97M-V in C-PCM": 151.5}, "energy_without_thermal_terms_by_ωB97M-V_kJ_per_mol": 102.4, "centre": "Ge2", "centre's_charge": 0.21, "centre's_neighbours": [{"atoms": "Ge2–Ge3", "group": "GeH₃(O), which leaves", "length_ang": 2.567, "bond_order": 0.77, "charge": 0.36}, {"atoms": "Ge2–Ge1", "group": "GeH₃", "length_ang": 2.462, "bond_order": 0.93, "charge": 0.28, "angle_from_the_leaving_atom": 97}, {"atoms": "Ge2–O5", "group": "OH(Ge)(O)", "length_ang": 2.484, "bond_order": 0.2, "charge": -0.37, "hydrogen_bonds_accepted": 0, "angle_from_the_leaving_atom": 59}, {"atoms": "Ge2–H13", "group": "H", "length_ang": 1.538, "bond_order": 0.96, "charge": -0.07, "angle_from_the_leaving_atom": 119}, {"atoms": "Ge2–H14", "group": "H", "length_ang": 1.539, "bond_order": 0.97, "charge": -0.07, "angle_from_the_leaving_atom": 111}], "other_changing_bonds": [{"atoms": "Ge3–O5", "length_ang": 2.495, "bond_order": 0.18}, {"atoms": "O4–O5", "length_ang": 1.728, "bond_order": 0.7}, {"atoms": "O4–H25", "length_ang": 1.037, "bond_order": 0.63}, {"atoms": "O8–H25", "length_ang": 1.511, "bond_order": 0.2}]}, {"point": "the products' complex", "molecules": "Ge₃H₈O + H₃O⁺ + 4 H₂O", "free_energy_at_25_C_kJ_per_mol": {"ωB97M-V": -337.0, "PBE0-D3(BJ)": -328.1, "r²SCAN-D4": -336.1, "LC-ωPBE-D3(BJ)": -337.4, "ωB97M-V in C-PCM": -323.9}, "energy_without_thermal_terms_by_ωB97M-V_kJ_per_mol": -400.0, "centre": "Ge2", "centre's_charge": 0.67, "centre's_neighbours": [{"atoms": "Ge2–Ge3", "group": "GeH₃(O), which leaves", "length_ang": 3.257, "bond_order": 0, "charge": 0.81}, {"atoms": "Ge2–Ge1", "group": "GeH₃", "length_ang": 2.438, "bond_order": 0.97, "charge": 0.27}, {"atoms": "Ge2–O5", "group": "O(Ge)", "length_ang": 1.856, "bond_order": 0.68, "charge": -0.87, "hydrogen_bonds_accepted": 2}, {"atoms": "Ge2–H13", "group": "H", "length_ang": 1.542, "bond_order": 0.94, "charge": -0.09}, {"atoms": "Ge2–H14", "group": "H", "length_ang": 1.537, "bond_order": 0.95, "charge": -0.08}]}], "barrier": {"at_25_C_kJ_per_mol": {"ωB97M-V": 155.1, "PBE0-D3(BJ)": 134.1, "r²SCAN-D4": 96.2, "LC-ωPBE-D3(BJ)": 182.4, "ωB97M-V in C-PCM": 151.5}, "range_over_the_methods_kJ_per_mol": 86.2, "that_range_as_percent_of_ωB97M-V's_barrier": 56, "by_ωB97M-V_it_runs": "from the separate reactants to saddle 1", "its_parts_by_ωB97M-V_kJ_per_mol": {"energy_in_a_vacuum": 24.5, "the_continuum": 77.9, "zero_point_energy": -1.0, "thermal_enthalpy": 0.8, "minus_T_times_entropy": 52.9}, "the_same_rise_by_the_structures'_B3LYP-D4_kJ_per_mol": 128.8}, "rates": [{"celsius": 25, "barrier_by_ωB97M-V_kJ_per_mol": 155.1, "log10_of_the_rate_per_second_with_1_mol_per_L_of_etchant_with_its_parts_together": {"ωB97M-V": -14.4, "PBE0-D3(BJ)": -10.7, "r²SCAN-D4": -4.1, "LC-ωPBE-D3(BJ)": -19.2, "ωB97M-V in C-PCM": -13.8}}, {"celsius": 80, "barrier_by_ωB97M-V_kJ_per_mol": 165.1, "log10_of_the_rate_per_second_with_1_mol_per_L_of_etchant_with_its_parts_together": {"ωB97M-V": -11.6, "PBE0-D3(BJ)": -8.4, "r²SCAN-D4": -2.8, "LC-ωPBE-D3(BJ)": -15.6, "ωB97M-V in C-PCM": -11.0}}], "net_reaction": {"about": "That bond's reaction with the neutral reagent, between separate molecules in the continuum with no explicit water, each at 1 mol/L but for water, which is pure. The path's own products may differ from these, as by taking up water. Against eight measured equilibria, ωB97M-V's net reactions are 28 kJ/mol (109%) too favourable for the four in which HF replaces a borate's OH, and 6 (47%) off on average for the rest.", "smiles": "OO + [GeH3][GeH2][GeH3] >> O + [GeH3][O][GeH2][GeH3]", "free_energy_at_25_C_kJ_per_mol": {"ωB97M-V": -341.5, "PBE0-D3(BJ)": -325.2, "r²SCAN-D4": -334.5, "LC-ωPBE-D3(BJ)": -339.6, "CCSD(T)": -347.4, "ωB97M-V in C-PCM": -335.0}, "energy_without_thermal_terms_by_ωB97M-V_kJ_per_mol": -354.6}, "starts_in_the_search": 7547, "series": ["Ge–GeH₃, with H or GeH₃ on the centre, in which what changes is the number of GeH₃ groups on the centre", "Ge(GeH₃)–GeH₃, with H or OH on the centre, in which what changes is the number of OH groups on the centre", "Ge(GeH₃)–GeH₃, with H or F on the centre, in which what changes is the number of F groups on the centre", "MH₂ with two M′H₃ groups, one of which leaves, in which what changes is the elements M and M′", "GeH₂(GeH₃)–GeH₃ with each etchant"], "structures_ang": {"the separate cluster": ["Ge 0.078 -1.775 1.013", "Ge -0.942 0.286 0.205", "Ge 0.616 1.564 -1.163", "H 1.325 -1.458 1.865", "H -0.905 -2.591 1.881", "H 0.518 -2.656 -0.175", "H -2.202 -0.053 -0.624", "H -1.400 1.145 1.406", "H -0.028 2.865 -1.689", "H 1.074 0.728 -2.376", "H 1.867 1.945 -0.344"], "the reactants' complex": ["Ge -1.512 2.487 -1.245", "Ge 0.596 1.894 -0.175", "Ge 2.176 1.105 -1.854", "O -2.647 -0.033 1.508", "O -3.061 -0.557 0.238", "O 2.931 -1.014 1.102", "O -0.824 -1.476 -1.089", "O -0.759 -1.569 2.799", "O 0.707 -2.293 0.865", "H -1.916 1.418 -2.280", "H -2.654 2.614 -0.212", "H -1.376 3.839 -1.977", "H 0.366 0.804 0.892", "H 1.173 3.132 0.547", "H 1.653 -0.198 -2.496", "H 3.572 0.819 -1.262", "H 2.334 2.155 -2.974", "H -2.402 0.891 1.310", "H -2.215 -0.854 -0.186", "H 1.587 -1.774 0.920", "H 2.729 -0.087 1.314", "H 3.431 -0.967 0.270", "H -1.097 -2.194 -1.684", "H -0.421 -0.805 -1.666", "H -1.459 -1.021 2.369", "H -1.228 -2.305 3.224", "H 0.190 -1.980 0.055", "H 0.127 -2.031 1.687"], "saddle 1": ["Ge 0.543 -0.910 4.476", "Ge 0.197 -1.437 2.095", "Ge -1.436 0.476 1.582", "O -0.847 -1.460 -1.872", "O -0.567 -1.004 -0.229", "O 1.525 0.494 -0.907", "O 1.608 -1.628 -2.621", "O -1.715 0.769 -2.751", "O 0.187 2.614 -1.994", "H 1.161 0.495 4.605", "H -0.809 -0.937 5.215", "H 1.495 -1.949 5.106", "H 1.577 -1.454 1.417", "H -0.487 -2.808 1.953", "H -0.968 1.591 0.638", "H -1.519 1.069 3.013", "H -2.811 -0.085 1.195", "H 0.107 -1.582 -2.240", "H 0.240 -0.420 -0.430", "H -1.082 1.480 -2.486", "H 1.148 1.331 -1.273", "H 2.121 0.752 -0.188", "H 1.859 -0.818 -2.120", "H 1.763 -1.420 -3.556", "H -1.206 -0.559 -2.238", "H -2.557 1.000 -2.326", "H 0.594 3.124 -2.712", "H -0.119 3.276 -1.352"], "the products' complex": ["Ge 0.515 2.442 -2.124", "Ge -0.813 0.400 -2.021", "Ge -2.826 0.869 0.496", "O 1.461 -2.758 -0.539", "O -1.295 0.165 -0.244", "O 0.885 0.857 1.322", "O 2.735 -0.397 -0.298", "O 0.303 -1.241 2.967", "O -0.644 -2.117 0.736", "H 2.001 2.137 -1.863", "H 0.001 3.418 -1.050", "H 0.371 3.090 -3.514", "H -2.151 0.476 -2.783", "H -0.061 -0.899 -2.352", "H -2.726 2.392 0.336", "H -4.007 0.272 -0.283", "H -2.763 0.406 1.956", "H 1.987 -3.431 -0.079", "H -0.943 -1.235 0.302", "H 0.080 0.734 0.762", "H 0.946 1.808 1.496", "H 2.125 0.118 0.284", "H 1.994 -1.917 -0.488", "H 2.750 0.098 -1.132", "H -0.364 -1.042 3.644", "H 0.558 -0.368 2.579", "H -0.321 -1.851 1.670", "H 0.200 -2.427 0.218"]}, "run_times": ["search by a learned potential (OrbMol-v2) plus a model of solvation (28 atoms): 731 s on 32 vCPUs (Intel Xeon).", "convergence of saddles, with the descents to their ends, by B3LYP-D4 in C-PCM water, in PySCF (28 atoms): 941 s on 8 vCPUs (Intel Xeon).", "relaxation of the lowest candidates by B3LYP-D4 in C-PCM water, in PySCF, 2 runs (28 atoms): 483 to 688 s each on 8 vCPUs (AMD EPYC, Intel Xeon).", "vibrations by B3LYP-D4 in C-PCM water, in PySCF, 3 runs (28 atoms): 543 to 807 s each on 32 vCPUs (AMD EPYC).", "search by a learned potential (OrbMol-v2) plus a model of solvation, 3 runs (11 to 17 atoms): 83 to 549 s each on 16 vCPUs (AMD EPYC).", "relaxation of the lowest candidates by B3LYP-D4 in C-PCM water, in PySCF, 5 runs (3 to 17 atoms): 17 to 216 s each on 4 vCPUs (AMD EPYC, Intel Xeon).", "vibrations by B3LYP-D4 in C-PCM water, in PySCF, 3 runs (3 to 11 atoms): 7 to 227 s each on 4 vCPUs (AMD EPYC).", "vibrations by B3LYP-D4 in C-PCM water, in PySCF, 2 runs (12 to 17 atoms): 108 to 222 s each on 16 vCPUs (AMD EPYC, Intel Xeon).", "search by a learned potential (OrbMol-v2) plus a model of solvation, 2 runs (3 to 4 atoms): 10 to 60 s each on 4 vCPUs (AMD EPYC).", "def2-TZVPD single points in PySCF, in four functionals in SMD water, and in ωB97M-V also in C-PCM and a vacuum, 8 runs (3 to 28 atoms): 18 to 1,992 s each on 4 vCPUs (AMD EPYC, Intel Xeon)."]}